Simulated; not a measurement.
{"formula": "Li6CuB4O10", "space_group": "P-1", "property": "a calculation that gave no result", "of": {"calculation": "magnetocrystalline anisotropy", "settings": {"functional": "r2SCAN", "self-consistent": false}}, "method": {"name": "magnetocrystalline anisotropy, for the crystal as relaxed in r²SCAN+U (U = 3 eV on Cu)", "program": "dft"}, "notes": ["The remaining notes are on the crystal's structure and ground state.", "In our tests on ten oxides and oxychlorides of divalent Cu, the gap in r²SCAN with a U missed measured ones by 0.4 eV on average, and was from 1.0 too narrow to 0.4 too wide.", "r²SCAN+U can choose the wrong magnetic order, or give one to a crystal that really has none."], "caution": "The crystal's structure or ground state is in some doubt; see the notes after the results.", "structure": {"cell": {"a": 3.283, "b": 6.672, "c": 9.247, "alpha": 78.71, "beta": 90.09, "gamma": 86.66}, "sites": [["Li", "2i", 0.0281, 0.4792, 0.3554], ["Li", "2i", 0.4334, 0.7905, 0.5311], ["Li", "2i", 0.4811, 0.6531, 0.1252], ["Cu", "1a", 0, 0, 0], ["B", "2i", 0.1254, 0.1491, 0.6849], ["B", "2i", 0.3827, 0.7791, 0.7888], ["O", "2i", 0.0282, 0.2024, 0.8156], ["O", "2i", 0.0548, 0.2808, 0.5544], ["O", "2i", 0.3259, 0.9599, 0.6758], ["O", "2i", 0.3412, 0.7895, 0.9314], ["O", "2i", 0.4725, 0.6078, 0.733]], "relaxed_in": "r²SCAN+U (U = 3 eV on Cu)", "starting_structure": "a calculated one from the Materials Project"}, "ground_state": {"method": "r²SCAN+U", "program": "dft", "energy_above_hull_meV_per_atom": 6, "magnetic_order": "ferromagnetic", "kind_of_order_is_decided_in_this_method": false}, "notes_on_the_results": {"notes": ["The anisotropy is not settled, since second variation couldn't be solved, and self-consistent runs alone aren't made for an order of so low a symmetry. The finest k-mesh has 48 points, with a smearing of 0.05 eV.", "The remaining notes are on the crystal's structure and ground state.", "The magnetic order is undecided, since the lowest states are too close to rank with confidence.", "The gap depends on the order: in r²SCAN+U and on the same k-points, another state, with opposed spins and no net moment, has a gap that is 0.06 eV wider."]}, "run_times": {"this_calculation": ["r²SCAN single point with force-theorem magnetic anisotropy, stopped by an error (21 atoms, 48 k-points, spin-polarised): 39 s on 16 vCPUs (AMD EPYC).", "r²SCAN single point (21 atoms, 48 k-points, spin-polarised): 13 s on 16 vCPUs (AMD EPYC).", "pymatgen, Ewald sums of magnetic dipoles: 1 s on 4 vCPUs (AMD EPYC).", "Together these used 14 vCPU-minutes."]}}